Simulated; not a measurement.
{"formula": "MgPdAu2", "space_group": "P4/mmm", "property": "optical response and colour of a metal", "method": {"name": "r²SCAN", "program": "dft", "known_error": "In our tests on 21 metals, its reflectance near 633 nm missed the measured one by 4 percentage points in the median, but by 19 to 28 in copper, TiN and AuAl₂, and in an earlier test by 38 in VN."}, "notes": ["The spectrum is that of independent particles, without local fields or spin–orbit coupling. The free electrons' damping isn't calculated, but taken as 0.1 eV. The transitions between bands are smeared by 0.1 eV, and their lifetimes, which would smooth peaks and dips, are left out.", "A reflectance is a flat surface's at normal incidence, and the colour is that of its mirror reflection in daylight. They and ε are means over polarisations. The film is free-standing and has that mean ε, and the sunlight is AM1.5G. The sphere is far smaller than the wavelength, and a value for a range is a mean over photon energy.", "r²SCAN puts the filled d bands of Au too high, so any transitions from them begin too low, in a true metal by some tenths of an eV.", "The lowest plasmon is taken as the first energy at which ε₁ rises through zero with an ε₂ under 2, or under 5 if that zero is sharp."], "structure": {"cell": {"a": 4.019, "c": 4.051}, "sites": [["Mg", "1a", 0, 0, 0], ["Pd", "1c", 0.5, 0.5, 0], ["Au", "2e", 0, 0.5, 0.5]], "relaxed_in": "r²SCAN", "starting_structure": "a calculated one from the Alexandria database"}, "values": {"unscreened_plasma_energy_of_free_electrons_eV": 5.67, "least_unscreened_plasma_energy_over_polarisations_eV": 4.26, "polarisation_of_plasmon_and_onset": "across c", "lowest_plasmon_eV": null, "interband_onset_eV": null, "reflectance_percent": {"450 nm": 51, "550 nm": 60, "633 nm": 69, "650 nm": 70}, "permittivity_at_633_nm": {"ε1": -13, "ε2": 16}, "interband_ε2": {"0.5 eV": 57, "0.75 eV": 26, "1 eV": 35, "1.25 eV": 34, "1.5 eV": 29, "2 eV": 15, "3 eV": 11, "5 eV": 4.9}, "plasmonic_quality_−ε1/ε2_at_633_nm": 0.81, "colour_CIELAB": {"L*": 82, "a*": 4, "b*": 9, "C*": 10}, "sunlight_absorbed_by_an_opaque_piece_percent": 34, "daylight_through_a_10_nm_film_percent": 31, "width_of_hyperbolic_range_eV": 0.0, "absorption_of_a_small_sphere_in_water_um2_per_um3": {"400 to 700 nm": 20, "700 to 1350 nm": 3.9}, "mean_interband_ε2_from_800_to_2500_nm": 33}, "ground_state": {"method": "r²SCAN", "program": "dft", "energy_above_hull_meV_per_atom": 0, "magnetic_order": "none"}, "notes_on_the_results": {"notes": ["The free electrons' plasma energy is 5.67 eV (6.3 across c and 4.3 along c). The plasmon is given for light polarised across c, where the crystal conducts best. That polarisation's ε₁ first rises through zero at 7.68 eV, but with an ε₂ of 2.7 that is too damped to count as a plasmon. With such a loss a zero counts only if its width is under a fifth of its energy, and this one's width is more than that energy. That polarisation has no plasmon up to 24 eV.", "Up to 8 eV, the mean ε₂ of the transitions between bands has a local peak of 35 at 1.1 eV. For light polarised across c, the ε₂ of the transitions between bands is already over 1 at 0.3 eV, the lowest energy that is looked at, so no onset is given.", "The absorption of a small sphere of it in water has no strong, clear peak between 0.5 and 5 eV, but rises to 88 μm² per μm³ by 5 eV. The sphere's plasmon needs ε₁ near −3.5 and a small ε₂.", "From 5.66 eV to 6.60 eV, ε₁ is negative for one polarisation and positive for another, and that is the widest of several such stretches. But to count as hyperbolic it has to be larger in size than ε₂ in both, and no such range is 0.05 eV wide. Within that stretch it comes nearest at 6.12 eV, where ε is −0.87 + 3.9i across c and 0.68 + 4.5i along c."]}, "run_times": {"this_property": ["r²SCAN single point with independent-particle optics (4 atoms, 896 k-points, 26 empty bands): 5.9 min on 4 vCPUs (AMD EPYC)."]}}